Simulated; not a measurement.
{"formula": "WSi2", "space_group": "I4/mmm", "property": "dilute substitutional solute", "of": {"solute": "Pt"}, "method": {"name": "r²SCAN supercell, relaxed in a fixed cell and corrected for its strain", "program": "dft", "known_error": "In pure non-magnetic metals, plain r²SCAN missed 22 measured heats of solution by 0.13 eV on average and up to 0.5, 32 changes of volume by 0.6 Å³ and up to 3.8, with transition metals' the worst, and 18 bindings with a vacancy by 0.07 eV and up to 0.2, and all three heats at saturation were 0.3 to 0.7 eV too high; no compound was checked."}, "notes": ["One atom of Pt took the place of one of W or Si in a supercell of 60 atoms that repeats every 10.2 Å, and the atoms were relaxed in the fixed cell. Each of two unlike sites was calculated.", "No site between the atoms was calculated. Each relaxation kept its starting symmetry, so a lower form with less would have been missed. Zero-point motion and the entropy of vibrations are left out.", "The values leave out spin–orbit coupling."], "caution": "Some of these results are doubtful; see the notes after them.", "values": {"replaces": "W", "heat_of_solution_from_its_element_eV": 1.17, "chemical_potential_of_the_replaced_atom_for_that_heat_from_its_element_eV": -0.94, "heat_of_solution_at_saturation_eV": 2.55, "change_of_volume_Å3_per_solute_atom": 2.7, "strongest_binding_with_a_neighbouring_vacancy_eV": null}, "structure": {"cell": {"a": 3.212, "c": 7.803}, "sites": [["W", "2a", 0, 0, 0], ["Si", "4e", 0, 0, 0.3349]], "relaxed_in": "r²SCAN", "starting_structure": "a measured one from the Crystallography Open Database"}, "ground_state": {"method": "r²SCAN", "program": "dft", "energy_above_hull_meV_per_atom": 0, "magnetic_order": "none"}, "notes_on_the_results": {"notes": ["With a vacancy of Si at 2.61 Å, a check fails. The electrons or holes that it frees crowd the bands of so small a supercell, which can make its energy far too high. So any figure below for the binding energy is only as calculated, and doesn't count as a value.", "Its heat of solution on W is 1.17 eV, counted from fcc Pt (space group Fm-3m). That is for the growth of the host that favours the solute most, with a chemical potential, counted from the element at 0 K, of −0.94 eV for W, in equilibrium with elemental Si. It would be 1.62 eV on Si, in the growth that favours each. So those differences aren't site preferences. In a growth in which the host is poorest in W, the Pt prefers the site of W to that of Si by 0.90 eV. In a growth in which the host is poorest in Si, the Pt prefers the site of Si to that of W by 0.47 eV. At saturation the heat on W is 2.55 eV, with chemical potentials, counted from the elements at 0 K, of −1.38 eV for Pt and −0.94 eV for W, in equilibrium with elemental Si and solid PtSi from the Materials Project. The higher that is, the less dissolves.", "Relaxing moves the nearest atoms: 10 Si by 0.04 Å outwards on average. By the cell's stress and the host's bulk modulus, each atom of Pt would swell the crystal by 2.7 Å³, or 20% of a mean atom's volume. The Pt has next to no moment.", "Its binding energy with a vacancy of Si at 2.61 Å is 1.87 eV, so they attract. There the Pt, which is on W, moves 0.11 Å away from the empty site. With other neighbours it is 1.59 eV for Si at 2.61 Å and 0.25 eV for W at 3.21 Å. Each is counted from the solute and the vacancy in cells of their own, with every cell corrected for its strain. A lone vacancy takes 2.21 eV on W and 2.37 eV on Si, in the growth for which the heat of solution is given.", "The remaining notes are on the crystal's structure and ground state.", "Learned potentials relaxed some other structures of this formula and put them higher, and DFT didn't calculate them, so one may still be lower."]}, "run_times": {"this_property": ["Choice of a supercell: 3 s on 16 vCPUs (AMD EPYC).", "r²SCAN single point (3 atoms, 4,000 k-points): 46 s on 4 vCPUs (Intel Xeon 6975P-C).", "r²SCAN single point, 19 runs: from 13 s (3 atoms, 4,000 k-points) to 3.9 min (59 atoms, 200 k-points) on 16 vCPUs (AMD EPYC), summing to 21 min.", "r²SCAN relaxation in a fixed cell, 14 runs (3×3×3 k-mesh): from 18 s (60 atoms, 5 steps) to 85 s (59 atoms, 6 steps) on 16 vCPUs (AMD EPYC), summing to 8.4 min.", "Together these used 8.0 vCPU-hours.", "Its runs, timed or not, include those on the perfect crystal, but not any shared ones behind its elements' energies and its competing phases."]}}